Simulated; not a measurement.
{"formula": "C32H36Cl2N4O4Ru", "space_group": "P-1", "property": "spin–orbit splittings at the band edges", "method": {"name": "r²SCAN with spin–orbit coupling", "program": "dft", "known_error": "In our tests on 11 semiconductors with no atom heavier than tellurium, r²SCAN's split-off energies were typically 5% under the measured ones (in Carrier and Wei, arXiv:cond-mat/0403409), while its gaps are usually too narrow, and its spin splittings have had only one test against measurement (Sakano et al., arXiv:1205.3005)."}, "notes": ["The bands, and so the gap, were made self-consistent with spin–orbit coupling, with no atom moved.", "The crystal has an inversion, which with time reversal keeps every level twofold, so no band's spins are split.", "Coordinates of k are in the reciprocal axes of the conventional cell."], "caution": "The crystal's structure or ground state is in some doubt; see the notes after the results.", "values": {"r²SCAN_gap_without_the_coupling_eV": 1.02, "r²SCAN_gap_with_the_coupling_eV": 1.01, "valence_top_at": "Γ", "conduction_bottom_at": "zone-boundary point k = (0.5, −0.5, 0)", "valence_spin_splitting_meV": 0, "valence_spin_splitting_coefficient_α_eV_Å": 0, "conduction_spin_splitting_meV": 0, "conduction_spin_splitting_coefficient_α_eV_Å": 0}, "structure": {"cell": {"a": 8.543, "b": 8.813, "c": 10.109, "alpha": 91.37, "beta": 104.85, "gamma": 93.76}, "sites": [["N", "2i", 0.0527, 0.2068, 0.1093], ["N", "2i", 0.2425, 0.9897, 0.1005], ["H", "2i", 0.0161, 0.7524, 0.458], ["H", "2i", 0.0532, 0.4397, 0.8399], ["H", "2i", 0.0598, 0.8029, 0.6339], ["H", "2i", 0.1416, 0.675, 0.9876], ["H", "2i", 0.1282, 0.6299, 0.5799], ["H", "2i", 0.1547, 0.0215, 0.4389], ["H", "2i", 0.2056, 0.5696, 0.346], ["H", "2i", 0.222, 0.0533, 0.6176], ["H", "2i", 0.2405, 0.9821, 0.858], ["H", "2i", 0.2664, 0.336, 0.6215], ["H", "2i", 0.3676, 0.055, 0.5179], ["H", "2i", 0.3704, 0.3404, 0.3687], ["H", "2i", 0.3501, 0.4265, 0.9264], ["H", "2i", 0.3758, 0.5084, 0.6906], ["H", "2i", 0.4151, 0.0899, 0.2704], ["H", "2i", 0.3901, 0.8253, 0.3032], ["H", "2i", 0.4583, 0.3826, 0.5921], ["H", "2i", 0.4887, 0.3019, 0.1354], ["Ru", "1a", 0, 0, 0], ["C", "2i", 0.019, 0.4625, 0.1775], ["C", "2i", 0.0312, 0.6687, 0.9055], ["C", "2i", 0.1073, 0.7478, 0.556], ["C", "2i", 0.1632, 0.4683, 0.2803], ["C", "2i", 0.197, 0.2149, 0.2069], ["C", "2i", 0.253, 1.002, 0.5289], ["C", "2i", 0.2541, 0.3423, 0.2944], ["C", "2i", 0.2603, 0.8341, 0.5446], ["C", "2i", 0.295, 0.0907, 0.2007], ["C", "2i", 0.3476, 0.8749, 0.0915], ["C", "2i", 0.3803, 0.8385, 0.9656], ["C", "2i", 0.3885, 0.3887, 0.6683], ["C", "2i", 0.4218, 0.7991, 0.2084], ["C", "2i", 0.4348, 0.342, 0.9201], ["C", "2i", 0.4684, 0.3095, 0.7949], ["C", "2i", 0.4887, 0.728, 0.9622], ["O", "2i", 0.3147, 0.9047, 0.8476], ["O", "2i", 0.3828, 0.7696, 0.5444], ["Cl", "2i", 0.0485, 0.1265, 0.8045]], "relaxed_in": "r²SCAN+rVV10", "starting_structure": "a measured one from the Crystallography Open Database"}, "ground_state": {"method": "r²SCAN+rVV10", "program": "dft", "energy_above_hull_meV_per_atom": 177, "magnetic_order": "none"}, "notes_on_the_results": {"notes": ["Without the coupling, neither edge is a threefold level that lies clear of the other bands, so no split-off energy is given.", "The remaining notes are on the crystal's structure and ground state.", "Its volume ends 8% smaller than in the measured structure from which it began. The calculation leaves out thermal and zero-point expansion.", "In our tests on crystals of molecules, so narrow a gap in r²SCAN+rVV10 was typically 25 to 40% narrower than HSE06's."]}, "run_times": {"this_property": ["r²SCAN single point, 2 runs (79 atoms): 20 s (18 k-points) and 49 s (60 k-points) on 16 vCPUs (Intel Xeon).", "r²SCAN single point with band energies, 2 runs (79 atoms, 18 k-points): 31 s (bands at 69 k-points) and 34 s (bands at 39 k-points) on 16 vCPUs (Intel Xeon).", "r²SCAN+SOC single point with band energies (79 atoms, 18 k-points, with a search for the band edges over many further k-points): 78 s on 16 vCPUs (Intel Xeon).", "Together these used 57 vCPU-minutes."]}}